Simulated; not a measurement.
{"formula": "Cu5PuBr12", "space_group": "C2/m", "property": "electric field gradients and quadrupole couplings", "method": {"name": "r²SCAN+U+rVV10 (U = 3 eV on Cu)", "program": "dft", "known_error": "In our tests on 74 crystals, none a known magnet or with a U, 83 quadrupole couplings lay typically 10% from the measured ones, but small ones can be far off, and in four salts with nearly degenerate d orbitals Fe's Mössbauer splittings were mostly 1.6 to 3 times too large."}, "notes": ["The gradients are for atoms at rest. Vzz is the tensor's principal value of largest size. A coupling is the size of eQVzz/h, for the isotope's tabulated quadrupole moment Q (Stone, IAEA, INDC(NDS)-0833, 2021). A site's number counts its element's sites in the structure's order.", "Spin–orbit coupling is left out, which can move the gradients at and beside Pu. In our tests it moved some heavy elements' by next to nothing, and Bi's in Bi₂Se₃ by over half.", "The gradients are those of the magnetic state, whose order, uneven filling of the orbitals or slight distortion can give a site a gradient or an asymmetry that the structure's symmetry forbids. Where it makes a site's atoms differ, the largest is given. An NQR line leaves out the hyperfine field of that order, which would split it.", "The remaining notes are on the crystal's structure and ground state.", "A partly filled 5f shell has several states in r²SCAN, and a calculation can end in one that is up to 0.1 eV per atom above the lowest, with another gap and another ranking of the magnetic orders.", "r²SCAN puts the filled 5f levels of plutonium too high and the empty ones too low, which can close a gap, and then makes its magnetic order unreliable.", "The ground state's two gaps alone don't show whether spin–orbit coupling has inverted the bands.", "r²SCAN+U+rVV10 can choose the wrong magnetic order, or give one to a crystal that really has none."], "caution": "Some of these results are doubtful; see the notes after them.", "values": {"sites": {"Cu1": {"Vzz_1e21_V_per_m2": -11.1, "asymmetry": 0.08, "Vzz_axis": "at 90° to its shortest bond (to Br)", "isotope": "63Cu", "quadrupole_coupling_size_MHz": 58.8, "highest_NQR_line_MHz": 29.4}, "Cu2": {"Vzz_1e21_V_per_m2": -11.3, "asymmetry": 0.08, "Vzz_axis": "at 90° to its shortest bond (to Br)", "isotope": "63Cu", "quadrupole_coupling_size_MHz": 60.2, "highest_NQR_line_MHz": 30.1}, "Cu3": {"Vzz_1e21_V_per_m2": -0.88, "asymmetry": 0.39, "Vzz_axis": "at 39° to its shortest bond (to Br)", "isotope": "63Cu", "quadrupole_coupling_size_MHz": 4.66, "highest_NQR_line_MHz": 2.39}, "Pu": {"Vzz_1e21_V_per_m2": null}, "Br1": {"Vzz_1e21_V_per_m2": -2.59, "asymmetry": 0.81, "isotope": "79Br", "quadrupole_coupling_size_MHz": 19.3, "highest_NQR_line_MHz": 10.7}, "Br2": {"Vzz_1e21_V_per_m2": -24.0, "asymmetry": 0.25, "isotope": "79Br", "quadrupole_coupling_size_MHz": 179, "highest_NQR_line_MHz": 90.3}, "Br3": {"Vzz_1e21_V_per_m2": 7.94, "asymmetry": 0.82, "isotope": "79Br", "quadrupole_coupling_size_MHz": 59.3, "highest_NQR_line_MHz": 32.8}, "Br4": {"Vzz_1e21_V_per_m2": -23.9, "asymmetry": 0.27, "isotope": "79Br", "quadrupole_coupling_size_MHz": 178, "highest_NQR_line_MHz": 90.1}}}, "structure": {"cell": {"a": 6.922, "b": 10.799, "c": 12.789, "beta": 104.61}, "sites": [["Cu", "2a", 0, 0, 0], ["Cu", "4g", 0, 0.3334, 0], ["Cu", "4h", 0, 0.1782, 0.5], ["Pu", "2d", 0, 0.5, 0.5], ["Br", "4i", 0.0968, 0, 0.382], ["Br", "4i", 0.3281, 0, 0.8825], ["Br", "8j", -0.1045, 0.3248, 0.6324], ["Br", "8j", 0.1724, 0.1664, 0.1167]], "relaxed_in": "r²SCAN+U+rVV10 (U = 3 eV on Cu)", "starting_structure": "a calculated one from the Alexandria database"}, "ground_state": {"method": "r²SCAN+U+rVV10", "program": "dft", "energy_above_hull_meV_per_atom": 30, "magnetic_order": "ferromagnetic", "kind_of_order_is_decided_in_this_method": false}, "notes_on_the_results": {"notes": ["In 10²¹ V/m², Vzz comes out as −19.4 (asymmetry 0.26) at Pu. That isn't given as a value, since the f shell may be partly filled, and this calculation can't be relied on for which of its orbitals are filled.", "By Löwdin's projections, Cu1's d orbitals hold 9.54 electrons, and dxy + dx²−y² − (dxz + dyz)/2 − dz² is −0.43, with z along the axis of Vzz; Cu2's d orbitals hold 9.54 electrons, and dxy + dx²−y² − (dxz + dyz)/2 − dz² is −0.43, with z along the axis of Vzz; Cu3's d orbitals hold 9.87 electrons, and dxy + dx²−y² − (dxz + dyz)/2 − dz² is +0.04, with z along the axis of Vzz. These counts move charge from anions to cations, so they compare only between sites with like neighbours, and to about 0.03 electron. A positive imbalance makes Vzz more positive, but uneven p orbitals, which aren't counted, often outweigh it.", "At Br1, Br2, Br3 and Br4, a coarser mesh of k-points may change the gradient by up to a quarter, or by 0.04 × 10²¹ V/m² where it is small.", "Where the asymmetry is near 1, Vzz's sign and axis say little.", "The remaining notes are on the crystal's structure and ground state.", "The crystal's relaxation moved far from the starting structure.", "The ground state's moments on plutonium are the spins alone, without the orbital moments that spin–orbit coupling brings. The real moments on plutonium, and their order, may be quite different, or they may vanish.", "The magnetic order is undecided, since the lowest states are too close to rank with confidence.", "The electrons with a U may settle in several states, and this is the lowest that a search found in this cell.", "The crystal comes out as a metal with its U, which suits insulators: a U favours moments, and an order of charges or orbitals that would open a gap can be missed."]}, "run_times": {"this_property": ["r²SCAN+U+rVV10 single point with electric field gradients, 2 runs (18 atoms, spin-polarised): 3.5 min (189 k-points) and 5.7 min (432 k-points) on 16 vCPUs (Intel Xeon).", "r²SCAN+U+rVV10 single point (18 atoms, 189 k-points, spin-polarised): 5.5 min on 16 vCPUs (Intel Xeon).", "Together these used 3.9 vCPU-hours."]}}